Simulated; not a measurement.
{"formula": "CaMgSi2O6", "space_group": "C2/c", "property": "surface energy and band edges", "of": {"face": "(0 0 1)", "termination": "half a plane of O, with O at 0.71 Å beneath it as cut"}, "method": {"name": "r²SCAN on a slab, with HSE06 for the band edges that are marked so", "program": "dft", "known_error": "In our tests on ten faces, ionisation energies were on average 0.4 eV off in HSE06 and 0.8 in r²SCAN, and up to 1.1 and 1.7 too low (MgO), and seven faces' affinities 0.3 and 0.4 eV off on average, and up to 0.9 and 1.2; the surface energy is untested."}, "notes": ["The band edges are the crystal's own, and leave out the face's states in the gap.", "The cut leaves half of one plane on each side, and a face that ends in a whole plane can have very different values.", "The cut breaks 9.2 Ca–O (2.34 to 2.56 Å), 4.6 Mg–O (2.06 Å) and 4.6 Si–O (1.67 Å) bonds per nm², for the two new faces together.", "The slab is bare and stoichiometric. A learned potential (PET-OMat) chose its cut and starting positions, from which r²SCAN relaxed it, with its middle held. A reconstruction may have been missed.", "The remaining notes are on the crystal's structure and ground state.", "The gap in r²SCAN is typically 20 to 30% too narrow, by our tests."], "caution": "Some of these results are doubtful; see the notes after them.", "structure": {"cell": {"a": 9.759, "b": 8.907, "c": 5.26, "beta": 105.98}, "sites": [["Ca", "4e", 0, 0.1993, 0.25], ["Mg", "4e", 0, 0.5913, 0.25], ["Si", "8f", 0.2136, 0.0935, 0.7691], ["O", "8f", 0.1157, 0.4123, 0.1425], ["O", "8f", 0.1382, 0.2505, 0.6798], ["O", "8f", 0.1494, 0.0174, 0.0028]], "relaxed_in": "r²SCAN", "starting_structure": "a measured one from the Crystallography Open Database", "slab": {"atoms": 80, "thickness_A": 20.2, "surface_cell": {"a": 6.61, "b": 6.61, "gamma": 95.2}}}, "values": {"surface_energy_J_per_m2": 1.34, "ionisation_energy_eV": 7.51, "electron_affinity_eV": 1.56, "ionisation_energy_hse06_eV": 8.32, "electron_affinity_hse06_eV": 1.31, "gap_at_face_eV": 4.57, "filled_surface_states_above_valence_top_eV": 1.2, "empty_surface_states_below_conduction_bottom_eV": 0.19, "tensile_surface_stress_averaged_over_directions_N_per_m": 1.9, "outer_atoms_move_out_from_slab_middle_A": {"O": -0.45}}, "ground_state": {"method": "r²SCAN", "program": "dft", "energy_above_hull_meV_per_atom": 0, "magnetic_order": "none"}, "notes_on_the_results": {"notes": ["Relaxing moves Si atoms by up to 1.2 Å, so the values are of a face that has rearranged, and may no longer end as it was cut.", "The face's states suggest that broken Si–O bonds are left dangling, and a face that rebonds can have a far lower energy and other band edges.", "The remaining notes are on the crystal's structure and ground state.", "Learned potentials relaxed some other structures of this formula and put them higher, and DFT didn't calculate them, so one may still be lower."]}, "run_times": {"this_property": ["The learned potential PET-OMat, first guess at the structure, which DFT may not use (20 atoms): 9 s on 4 vCPUs (Intel Xeon).", "The learned potential PET-OMat, screening and relaxations of candidate slabs, 4 runs: from 4.4 min (at most 200 atoms, 2 faces) to 17 min (at most 128 atoms, 14 faces) on 16 vCPUs, summing to 33 min.", "r²SCAN relaxation in a fixed cell, 2 runs (40 atoms, 12 k-points, cell with vacuum, 6 steps): 3 to 4 s each on one H100 GPU.", "r²SCAN relaxation in a fixed cell (60 atoms, 8 k-points, cell with vacuum, 7 steps): 1.8 min on 4 vCPUs (Intel Xeon 6975P-C).", "r²SCAN single point, 5 runs: from 12 s (20 atoms, 4×4×4 k-mesh) to 86 s (60 atoms, 12 k-points, cell with vacuum) on 4 vCPUs, summing to 2.9 min.", "r²SCAN relaxation in a fixed cell, 5 runs (cell with vacuum): from 14 s (60 atoms, 9 k-points, 5 steps) to 39 s (100 atoms, 8 k-points, 5 steps) on 16 vCPUs, summing to 2.2 min.", "r²SCAN single point, 5 runs (cell with vacuum): from 10 s (60 atoms, 6 k-points) to 46 s (80 atoms, 16 k-points) on 16 vCPUs (Intel Xeon), summing to 2.1 min.", "r²SCAN single point, 5 runs: from 9 s (20 atoms, 80 k-points) to 2.4 min (100 atoms, 12 k-points, cell with vacuum) on 4 vCPUs, summing to 4.2 min.", "r²SCAN single point with band energies, 3 runs (cell with vacuum): from 34 s (60 atoms, 16 k-points, bands at 29 k-points) to 87 s (80 atoms, 16 k-points, bands at 20 k-points) on 16 vCPUs (AMD EPYC), summing to 3.0 min.", "r²SCAN single point with band energies, 2 runs (20 atoms, bands at 1 k-point): 5 s (30 k-points) and 5 s (36 k-points) on 4 vCPUs (AMD EPYC).", "r²SCAN single point with band energies (60 atoms, 16 k-points, bands at 29 k-points, cell with vacuum): 4 s on one H100 GPU.", "HSE06 single point, 5 runs: from 21 s (20 atoms, 30 k-points) to 92 s (60 atoms, 6 k-points, cell with vacuum) on 16 vCPUs, summing to 4.2 min.", "Together these used 13 vCPU-hours and 11 s of an H100.", "These runs were for 4 cuts of its faces together."]}}